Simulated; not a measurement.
{"film": "amorphous InGaZnO₄", "defect": "an oxygen vacancy", "method": "Plane-wave PAW DFT in VASP 6.6.1, with the potentials In_d, Ga_d_GW, Zn, O and H, at 450 eV, in a periodic amorphous cell of about 72 metal atoms, made self-consistent at the one k-point (¼, ¼, ¼). Each run begins with a rough one in PBEsol, which in a charged cell gives a BRMIX warning, as it starts from neutral atoms. Every run is a single point at a structure that r²SCAN relaxed in our DFT code, in a cell that a learned potential had quenched. A defect's structure is a minimum from a search about one site. It needn't be the lowest there, nor its charge the stable one. The cell has one defect for about 100 O, and a uniform background cancels any charge. Its O are matched to the perfect film's by the least movement, which also names any vacant site, and a distance from the defect is from the nearest of that site and its H. r²SCAN and LAK are meta-GGAs, and HSE06 is a screened hybrid. A quadrupole coupling, as NMR sees it, is C_Q = eQV_zz/h, where V_zz is the largest principal value in size of the electric field gradient at the nucleus, with the atoms at rest and no spin. η is that tensor's asymmetry, from 0 to 1, and near 1 the sign of C_Q means little. Q is 2.85783 for ²H, −25.58 for ¹⁷O, 772 for ¹¹⁵In, 107 for ⁷¹Ga and 122 for ⁶⁷Zn, in mb (Pyykkö, Mol. Phys. 116, 1328, 2018), the last good to 8%. The cores are frozen, so their polarisation is left out. The atoms described are any H, any hydroxyl's O, the nearest metal to any H on metal and, where electrons are trapped, the nearby metal or pair of metals whose spheres gain most s electrons in r²SCAN. Beside an H, those must also match the metals that hold the electrons in our DFT code. If that leaves no O or no metal, the most changed one is added, which is that within 4 Å whose 1s level the defect moves most, up or down. In, Ga and Zn count as bonded to O within 2.65, 2.35 and 2.5 Å, and to H within 2.45, 2.2 and 2.25, and H to O within 1.3.", "film's_making": "The film is modelled by 8 cubic, periodic and stoichiometric cells of 168 atoms, with no surface and no hydrogen of their own. A learned potential cooled each from a melt, at 10 K/ps from 1,900 to 700 K, at no pressure. r²SCAN relaxed the cells to zero pressure, though a cube keeps a shear stress of about 1 GPa, and aged them: it put a vacancy (neutral, and +2) or a proton at each O, or a hydride beside each metal atom, relaxed, undid that and relaxed again, and kept any form that was over 0.04 eV lower with no O–O or metal–metal bond. A wider search can still find lower ones. A sputtered or ALD film isn't made so, and its structure may differ.", "known_errors": "Against PySCF's r²SCAN with all electrons in 11 small molecules, the gradients at In, Ga and Zn were on average 10 to 12% too small with the usual potentials, and 2 to 4% with semicore ones, which free the next s and p shells. With either they were about 4% too small at O, and 3% too large at H. In four cells of amorphous InGaZnO₄, semicore potentials raised In's by 10%, Ga's by 9% and Zn's by 4%. No value here is corrected for that. In five defects' cells with the usual potentials, a cutoff of 600 eV or four k-points moved an element's in r²SCAN by under 1% on average. No larger cell was tried, and no second code has repeated a film.", "lab_check": "Against seven measured couplings of Zn, Ga and O in crystalline oxides and hydroxides, r²SCAN's median miss was 20%, which misses our bar of 15%, LAK's 20% and HSE06's 18%. r²SCAN's were 20 to 26% too small at three Ga, 43% at the one Zn, and up to 17% too large at three O. With semicore potentials, which we tried afterwards, its median miss was 18%. We found none at In or H, or in a film.", "series": "Quadrupole couplings: oxygen vacancies in amorphous InGaZnO₄", "cell": {"name": "cell 8, site 114", "atoms_with_no_defect": "In24 Ga24 Zn24 O96", "side_Å": 12.92, "film's_density_g/cm³": 5.84}, "charge": "+2", "metals_about_the_vacant_site_in_the_perfect_film": "Ga2Zn", "atoms_within_4_Å_of_the_defect_or_described_below,_by_their_numbers_in_this_cell,_xyz_in_Å": "the vacant site: 0.00 0.00 0.00; O 81: 0.92 1.24 -0.92; Zn 55: -0.73 0.49 -1.67; Ga 39: 2.03 0.43 0.19; Ga 34: -1.90 1.50 1.09; O 147: -2.09 1.62 -0.72; O 78: -2.00 -0.89 -1.91; O 145: -0.49 2.13 1.97; O 142: -2.61 -0.12 1.41; O 137: 2.28 1.04 1.81; O 161: 0.36 -3.08 0.59; O 162: 3.08 -0.76 -0.64; O 151: -0.48 1.81 -3.06; In 20: -3.56 -0.57 -0.37; O 116: 1.07 -1.37 3.21; Ga 46: 0.48 -2.93 2.41; Ga 32: -1.31 -2.39 -2.72; In 7: 1.59 2.34 -2.66; Zn 49: 1.13 2.08 3.09; O 135: 0.33 -1.89 -3.40", "about_this_form": ["The film doesn't go back once this defect is undone, so its changes include a lasting rearrangement."], "nuclei": [{"nucleus": "¹⁷O of atom 151", "is": "the most changed O within 4 Å", "neighbours_(and_how_many_O_each_metal_has)": "Zn at 1.94 Å (4 O), In at 2.07 Å (6 O), In at 2.18 Å (6 O), In at 2.34 Å (6 O)", "from_the_defect_Å": 3.59, "in_the_perfect_film": "Zn at 1.89 Å (4 O), In at 2.22 Å (6 O), In at 2.23 Å (6 O), In at 2.27 Å (6 O)", "moved_from_there_Å": 0.27, "in_the_perfect_film_in_r²SCAN": {"C_Q_MHz": 2.16, "η": 0.49}, "C_Q_MHz": {"r²SCAN": -2.42, "LAK": -2.22, "HSE06": -2.58}, "η": {"r²SCAN": 0.31, "LAK": 0.27, "HSE06": 0.32}}, {"nucleus": "⁷¹Ga of atom 39", "is": "the most changed metal within 4 Å", "neighbours": "O at 1.75, 1.76 and 1.79 Å; nearest metal Ga at 3.04 Å", "from_the_defect_Å": 2.08, "in_the_perfect_film": "O at 1.83, 1.84, 1.85 and 1.86 Å; nearest metal Ga at 3.07 Å", "moved_from_there_Å": 0.37, "in_the_perfect_film_in_r²SCAN": {"C_Q_MHz": 14.7, "η": 0.2}, "C_Q_MHz": {"r²SCAN": 66.3, "LAK": 66.2, "HSE06": 68.7}, "η": {"r²SCAN": 0.2, "LAK": 0.2, "HSE06": 0.2}}], "other_atoms_within_4_Å": {"columns": "the atom (and its neighbours), its distance from the defect in Å, C_Q in MHz in the perfect film in r²SCAN, the same here in r²SCAN, LAK and HSE06, and η here in r²SCAN", "rows": ["O 81 (InGaZn, was In2Ga) 1.79 4.78 5.67 5.34 5.83 0.29", "Zn 55 (4 O) 1.88 37.4 -23.3 -23.4 -24.7 0.24", "Ga 34 (4 O) 2.65 23.0 24.9 25.0 26.0 0.76", "O 147 (InGaZn, was InGa2Zn) 2.74 3.48 -3.32 -3.16 -3.48 0.50", "O 78 (In2GaZn) 2.90 2.75 3.27 3.05 3.41 0.46", "O 145 (Ga2Zn) 2.94 4.35 4.86 4.51 5.09 0.37", "O 142 (InGaZn) 2.97 5.46 4.71 4.25 4.94 0.23", "O 137 (Ga2Zn, was InGa2Zn) 3.09 3.24 4.71 4.35 4.90 0.95", "O 161 (Ga2, was InGa2) 3.15 6.22 5.43 5.15 5.55 0.86", "O 162 (InGa2) 3.24 6.25 6.33 5.90 6.57 0.12", "In 20 (6 O) 3.62 -248 -312 -310 -328 0.42", "O 116 (Ga2Zn) 3.65 4.85 5.07 4.79 5.22 0.41", "Ga 46 (4 O) 3.82 -9.1 -14.5 -14.4 -15.1 0.74", "Ga 32 (4 O) 3.84 11.8 12.9 12.9 13.6 0.18", "In 7 (6 O) 3.88 98 229 225 240 0.10", "Zn 49 (5 O, was 4 O) 3.89 -24.7 12.8 13.2 13.1 0.96", "O 135 (Ga2Zn) 3.91 4.07 4.62 4.24 4.80 0.63"]}, "run_times": ["r²SCAN ground state, with core levels and field gradients, in VASP, 2 runs (167 to 168 atoms): 487 to 492 s each on 16 vCPUs (AMD EPYC, Intel Xeon).", "LAK ground state, with core levels and field gradients, in VASP (167 atoms): 964 s on 16 vCPUs (Intel Xeon).", "HSE06 ground state, with core levels and field gradients, in VASP (167 atoms): 3,948 s on 16 vCPUs (AMD EPYC)."]}